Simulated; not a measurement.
{"material": "amorphous SiO₂/largely crystalline HfO₂ with an oxide layer of 75% La and 25% Sn", "family": "dipole layers between amorphous silica and largely crystalline hafnia", "design": {"dopant": "Sn", "codopant": "La", "share": 75}, "added_cations_1e14_per_cm2": {"La": 5.44, "Sn": 1.81}, "method": "Learned potentials made this structure. NEP89 quenched the two films, and PET-MAD relaxed them, and then, with every mass set to 25 u, melted the middle of the stack at 5000 K, held it at 3200 K for 4.5 ps, cooled it to 1400 K in 9 ps and then to 100 K, and relaxed it. r²SCAN at 500 eV (PAW, Γ point, dipole correction) then relaxed it for up to 12 steps, towards 0.12 eV/Å. Atoms tagged 0 stayed where the potentials put them, and those tagged 2 moved as one body. The undoped stacks' and crystalline oxides' values were calculated beforehand in the DFT code, with the same PAW files. A threshold shift is the vacuum step of a blank, which is the same stack with a layer of HfO₂, less this stack's.", "check_against_measurements": "This method missed its check: for six elements, differences between mean shifts were 0.32 V off, where 0.25 was allowed and predicting no change gives 0.44. That supports a large change's direction, and not its size. The other quantities are unchecked. No measured shift was compared for Sn.", "limits": "There is no silicon channel, gate metal or fixed charge, and the layer was put at the interface by hand. The potentials have no explicit long-range electrostatics. PET-MAD's energies favour large dipoles more than r²SCAN's do, so it probably exaggerates differences between layers. The slab's free faces can set its gap. The melt's height is fixed by an assumed volume for each oxide, which the added thickness mostly repeats.", "note": "This is one small glass. Its step scatters from glass to glass by 0.6 to 1.2 V, depending on the layer, so only the mean of many is a prediction. A state's shares are as the DFT code divides it among the atoms, and another division would give other shares.", "zero_of_the_shifts": "The blank only adds HfO₂ to HfO₂, which should shift nothing, yet its vacuum step lies 0.26 ± 0.05 V from that of the stack with no layer, for an unknown cause. So the zero of these shifts is unsure by about that much, and those from the blank were mostly more negative than the measured ones.", "threshold_shift_of_all_cells_V": {"mean": -0.511, "standard_error": 0.065, "cells": 123, "mean_from_the_stack_with_no_layer": -0.237}, "r2SCAN": {"vacuum_step_hafnia_less_silica_eV": -1.37, "slab_gap_eV": 3.559, "highest_filled_state_shares": {"O": 0.95, "Si": 0.0, "Hf": 0.04, "Sn": 0.0, "La": 0.01}, "lowest_empty_state_shares": {"O": 0.55, "Si": 0.0, "Hf": 0.14, "Sn": 0.25, "La": 0.06}, "threshold_shift_V": 0.315, "largest_force_left_eV_per_angstrom": 0.1, "dopants": {"La": {"effective_coordination_number": 5.17, "oxygen_bond_angstrom": 2.45, "share_of_its_oxygens_on_Si": 0.24, "share_of_its_oxygens_on_Hf": 0.79}, "Sn": {"effective_coordination_number": 4.58, "oxygen_bond_angstrom": 2.025, "share_of_its_oxygens_on_Si": 0.0, "share_of_its_oxygens_on_Hf": 0.89}}, "Si_O_Si_bridges": 44, "oxygens_on_one_Si": 8, "O_O_bonds": 0}, "structure_from_the_learned_potentials": {"cell_angstrom": [10.5, 10.5, 29.0], "elements": "O Si O O O Si Si Si Si O O Si O O Si O O Si O O O Si O O O O O Si Si Si O O O O O Si O Si O Si O O O Si Si O O O Si Si O O Si O Si O O O O O O Si O O Si O O O O O O Si Hf O O Hf O Hf O Hf O O Hf O Hf O O O O O Hf Hf Hf O O Hf O O O Hf O Hf O Hf O O O O Hf Hf Hf Hf O Hf O O O Hf O O O O O Hf O Hf O O O O Hf O O O O Hf O O O O O Hf O O Sn O O O La La La La O La O O O Sn O O O La O O O", "tags": "000101101000011110101101111000110100010111000001100111101000011001010111222211211122221111112221221122221111221112222112212122111112211121222211111111111111111111111", "positions_angstrom": [[9.705, 2.914, 5.112], [5.353, 4.503, 6.523], [2.316, 9.972, 5.637], [6.35, 3.38, 10.226], [0.91, 6.389, 7.453], [9.084, 6.973, 12.027], [5.83, 9.02, 10.835], [0.956, 6.766, 5.854], [3.126, 7.445, 11.09], [6.154, 0.969, 7.719], [7.594, 1.298, 5.55], [10.492, 2.656, 8.263], [0.578, 3.699, 7.167], [7.166, 8.524, 10.049], [4.024, 1.974, 11.049], [1.981, 7.366, 9.903], [1.502, 10.119, 10.37], [9.18, 1.547, 5.889], [5.46, 10.274, 9.929], [6.654, 5.392, 6.144], [1.092, 6.153, 14.098], [1.476, 0.414, 11.821], [1.204, 1.643, 8.641], [1.323, 10.202, 13.236], [0.283, 1.539, 11.712], [6.064, 9.556, 12.337], [9.402, 5.536, 12.767], [7.882, 5.614, 7.149], [3.874, 9.891, 6.174], [2.011, 6.292, 8.639], [10.052, 8.138, 12.604], [6.476, 6.071, 9.907], [5.508, 2.968, 6.006], [3.369, 3.408, 11.218], [10.183, 0.298, 5.54], [0.75, 9.684, 6.103], [4.953, 0.424, 5.471], [7.678, 7.121, 9.485], [9.308, 1.839, 7.488], [2.403, 4.661, 11.05], [9.668, 0.377, 9.699], [1.983, 4.869, 9.458], [0.666, 5.363, 5.031], [6.073, 1.426, 6.153], [3.725, 6.947, 6.336], [9.153, 5.271, 6.305], [5.13, 4.514, 8.144], [1.145, 4.473, 12.044], [0.314, 4.91, 13.391], [10.303, 4.247, 5.846], [4.221, 5.457, 5.879], [9.805, 3.022, 9.708], [0.683, 0.128, 9.063], [8.104, 1.774, 11.438], [6.33, 4.606, 9.233], [3.804, 10.355, 7.738], [7.651, 7.384, 12.672], [2.442, 7.147, 5.4], [4.506, 8.368, 6.099], [0.769, 9.697, 7.736], [0.193, 8.203, 5.637], [9.539, 1.708, 10.664], [4.579, 8.011, 10.67], [7.91, 7.113, 7.8], [4.909, 0.551, 8.688], [2.679, 8.245, 12.393], [7.689, 4.542, 8.371], [4.138, 1.768, 9.45], [3.37, 6.848, 7.932], [3.041, 0.956, 11.876], [9.009, 6.791, 10.391], [6.749, 2.714, 11.65], [0.914, 6.596, 23.531], [0.906, 2.594, 21.963], [0.914, 5.119, 22.147], [4.412, 1.342, 23.543], [4.225, 5.284, 18.808], [9.421, 2.846, 15.986], [2.664, 5.446, 23.963], [6.568, 4.209, 17.04], [6.253, 9.039, 15.037], [6.109, 6.89, 19.765], [6.161, 4.005, 22.437], [6.164, 0.194, 23.97], [0.91, 1.339, 23.543], [7.91, 10.373, 22.149], [4.923, 10.319, 17.82], [2.602, 3.897, 20.374], [3.16, 9.148, 20.198], [9.503, 6.784, 19.171], [4.641, 0.028, 19.735], [4.379, 3.455, 19.648], [7.912, 6.595, 23.534], [4.409, 7.843, 21.955], [0.912, 10.374, 22.141], [9.95, 10.322, 16.856], [2.661, 2.636, 23.917], [7.907, 2.596, 21.957], [7.761, 3.973, 15.466], [1.232, 8.212, 13.861], [6.164, 7.885, 23.911], [7.911, 1.344, 23.541], [4.413, 10.37, 22.154], [2.662, 4.004, 22.441], [9.296, 4.129, 20.265], [9.597, 9.127, 20.412], [8.962, 0.824, 15.375], [6.474, 1.256, 19.856], [6.162, 9.257, 22.439], [9.661, 9.26, 22.427], [2.189, 8.684, 16.93], [7.896, 2.713, 19.694], [4.384, 1.37, 15.204], [4.413, 6.59, 23.538], [2.656, 7.888, 23.908], [9.654, 2.64, 23.919], [7.908, 7.845, 21.948], [7.76, 5.961, 20.056], [2.918, 8.358, 15.087], [9.663, 5.45, 23.961], [4.411, 5.119, 22.148], [8.376, 7.068, 15.97], [9.662, 7.891, 23.898], [3.755, 1.483, 17.037], [4.409, 2.592, 21.958], [2.661, 9.256, 22.433], [10.432, 3.712, 14.405], [0.658, 9.187, 18.272], [2.082, 6.641, 19.776], [10.308, 4.328, 17.202], [8.001, 10.199, 19.751], [9.663, 0.196, 23.959], [6.162, 5.444, 23.962], [8.015, 2.802, 17.712], [6.212, 9.316, 20.338], [4.015, 7.148, 19.766], [2.657, 0.194, 23.962], [6.354, 4.116, 20.291], [7.912, 5.123, 22.146], [0.914, 7.845, 21.945], [6.159, 2.636, 23.912], [9.66, 4.008, 22.442], [3.842, 7.741, 17.808], [3.495, 1.605, 19.343], [9.685, 6.198, 17.172], [5.206, 2.96, 17.781], [9.243, 1.267, 19.778], [1.134, 6.812, 17.067], [6.951, 5.607, 14.021], [0.867, 2.835, 19.178], [4.21, 10.108, 13.898], [2.992, 5.319, 16.808], [0.034, 1.658, 17.277], [8.011, 9.529, 13.744], [2.316, 0.141, 16.796], [6.911, 3.8, 12.771], [7.647, 5.485, 18.115], [0.587, 7.894, 19.792], [5.455, 5.556, 15.988], [0.319, 9.015, 15.568], [3.355, 5.886, 11.51], [6.294, 8.153, 17.041], [5.41, 1.797, 11.906], [2.583, 3.19, 17.409], [8.231, 9.669, 17.845]]}, "structure_after_r2SCAN": {"cell_angstrom": [10.5, 10.5, 29.0], "elements": "O Si O O O Si Si Si Si O O Si O O Si O O Si O O O Si O O O O O Si Si Si O O O O O Si O Si O Si O O O Si Si O O O Si Si O O Si O Si O O O O O O Si O O Si O O O O O O Si Hf O O Hf O Hf O Hf O O Hf O Hf O O O O O Hf Hf Hf O O Hf O O O Hf O Hf O Hf O O O O Hf Hf Hf Hf O Hf O O O Hf O O O O O Hf O Hf O O O O Hf O O O O Hf O O O O O Hf O O Sn O O O La La La La O La O O O Sn O O O La O O O", "tags": "000101101000011110101101111000110100010111000001100111101000011001010111222211211122221111112221221122221111221112222112212122111112211121222211111111111111111111111", "positions_angstrom": [[9.705, 2.914, 5.112], [5.353, 4.503, 6.523], [2.316, 9.972, 5.637], [6.357, 3.292, 10.138], [0.91, 6.389, 7.453], [9.108, 6.93, 11.915], [5.823, 8.995, 10.79], [0.956, 6.766, 5.854], [3.13, 7.442, 11.047], [6.154, 0.969, 7.719], [7.594, 1.298, 5.55], [10.492, 2.656, 8.263], [0.578, 3.699, 7.167], [7.159, 8.505, 10.012], [4.031, 1.962, 11.038], [1.956, 7.361, 9.894], [1.511, 10.107, 10.358], [9.18, 1.547, 5.889], [5.472, 10.277, 9.921], [6.654, 5.392, 6.144], [1.068, 6.07, 14.047], [1.48, 0.403, 11.805], [1.204, 1.643, 8.641], [1.341, 10.161, 13.206], [0.281, 1.518, 11.705], [6.029, 9.495, 12.301], [9.408, 5.493, 12.64], [7.882, 5.614, 7.149], [3.874, 9.891, 6.174], [2.011, 6.292, 8.639], [10.08, 8.086, 12.48], [6.485, 6.035, 9.924], [5.508, 2.968, 6.006], [3.44, 3.424, 11.215], [10.183, 0.298, 5.54], [0.75, 9.684, 6.103], [4.953, 0.424, 5.471], [7.669, 7.099, 9.462], [9.308, 1.839, 7.488], [2.442, 4.644, 11.012], [9.673, 0.367, 9.684], [2.017, 4.857, 9.427], [0.666, 5.363, 5.031], [6.073, 1.426, 6.153], [3.725, 6.947, 6.336], [9.153, 5.271, 6.305], [5.13, 4.514, 8.144], [1.169, 4.425, 11.969], [0.296, 4.853, 13.283], [10.303, 4.247, 5.846], [4.221, 5.457, 5.879], [9.809, 3.019, 9.709], [0.69, 0.125, 9.058], [8.11, 1.734, 11.416], [6.332, 4.579, 9.227], [3.804, 10.355, 7.738], [7.664, 7.347, 12.517], [2.442, 7.147, 5.4], [4.506, 8.368, 6.099], [0.769, 9.697, 7.736], [0.193, 8.203, 5.637], [9.546, 1.693, 10.651], [4.574, 7.992, 10.583], [7.91, 7.113, 7.8], [4.909, 0.551, 8.688], [2.702, 8.233, 12.357], [7.689, 4.542, 8.371], [4.116, 1.754, 9.439], [3.37, 6.848, 7.932], [3.031, 0.966, 11.861], [9.042, 6.764, 10.288], [6.751, 2.663, 11.578], [0.772, 6.533, 23.283], [0.764, 2.531, 21.715], [0.772, 5.056, 21.899], [4.27, 1.279, 23.296], [4.094, 5.239, 18.579], [9.323, 2.801, 15.781], [2.521, 5.383, 23.716], [6.482, 4.157, 16.822], [6.169, 8.926, 14.943], [6.006, 6.802, 19.552], [6.019, 3.942, 22.189], [6.022, 0.131, 23.722], [0.768, 1.276, 23.295], [7.768, 10.31, 21.901], [4.705, 10.25, 17.569], [2.474, 3.848, 20.138], [3.013, 9.097, 19.957], [9.408, 6.73, 18.928], [4.495, -0.016, 19.479], [4.247, 3.418, 19.385], [7.77, 6.532, 23.286], [4.266, 7.78, 21.708], [0.77, 10.311, 21.894], [9.891, 10.295, 16.69], [2.518, 2.573, 23.67], [7.765, 2.532, 21.71], [7.669, 3.928, 15.264], [1.193, 8.155, 13.78], [6.022, 7.822, 23.663], [7.769, 1.281, 23.294], [4.271, 10.307, 21.907], [2.52, 3.941, 22.194], [9.142, 4.081, 20.021], [9.451, 9.044, 20.167], [8.862, 0.782, 15.208], [6.322, 1.188, 19.596], [6.02, 9.194, 22.191], [9.519, 9.197, 22.18], [2.17, 8.692, 16.833], [7.749, 2.62, 19.479], [4.345, 1.402, 15.013], [4.27, 6.527, 23.291], [2.514, 7.825, 23.661], [9.512, 2.577, 23.672], [7.766, 7.782, 21.701], [7.669, 5.895, 19.821], [2.853, 8.218, 15.021], [9.521, 5.387, 23.713], [4.269, 5.056, 21.9], [8.318, 7.007, 15.667], [9.52, 7.828, 23.651], [3.612, 1.476, 16.796], [4.266, 2.528, 21.71], [2.518, 9.193, 22.186], [10.387, 3.625, 14.24], [0.603, 9.23, 18.12], [1.966, 6.584, 19.594], [10.201, 4.317, 16.983], [7.865, 10.113, 19.507], [9.521, 0.133, 23.711], [6.02, 5.381, 23.714], [7.92, 2.784, 17.512], [6.06, 9.248, 20.077], [3.904, 7.062, 19.582], [2.515, 0.13, 23.714], [6.226, 4.057, 20.041], [7.769, 5.06, 21.898], [0.772, 7.782, 21.697], [6.017, 2.573, 23.665], [9.518, 3.944, 22.195], [3.785, 7.679, 17.649], [3.357, 1.568, 19.082], [9.607, 6.187, 16.921], [5.096, 2.919, 17.536], [9.095, 1.185, 19.541], [1.045, 6.842, 16.939], [6.871, 5.627, 13.852], [0.716, 2.875, 18.939], [4.164, 10.033, 13.848], [2.891, 5.331, 16.516], [-0.049, 1.643, 17.073], [7.98, 9.439, 13.721], [2.188, 0.123, 16.459], [6.896, 3.807, 12.634], [7.526, 5.522, 17.838], [0.482, 7.845, 19.554], [5.387, 5.574, 15.817], [0.189, 8.959, 15.402], [3.362, 5.887, 11.477], [6.209, 7.945, 16.909], [5.421, 1.754, 11.871], [2.481, 3.206, 17.161], [8.157, 9.574, 17.621]]}, "run_times": ["melt and quench of 2 cells with the learned potential PET-MAD, 64 runs (165 atoms): 2,073 to 5,273 s each on 4 vCPUs (AMD EPYC, Intel Xeon).", "r²SCAN relaxation, 128 runs (165 atoms): 131 to 2,076 s each on 16 vCPUs (AMD EPYC, Intel Xeon).", "HSE06 single point, 4 runs (165 atoms): 405 to 463 s each on 16 vCPUs (AMD EPYC)."]}